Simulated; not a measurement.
{"formula": "Ca2Zn3Sn", "space_group": "Fmmm", "property": "Mössbauer parameters", "of": {"nucleus": "119Sn"}, "method": {"name": "r²SCAN", "program": "dft", "known_error": "In our tests its isomer shifts missed 27 measured ones by 0.12 mm/s on average, and its splittings were typically a quarter off, and too large for tin(II)."}, "notes": ["The parameters are for atoms at rest. Velocities are for the γ ray of 23.87 keV. The splitting has the sign of eQVzz, for the excited level's tabulated quadrupole moment Q of −132 mb (Stone, IAEA, INDC(NDS)-0833, 2021).", "The isomer shift is against CaSnO₃ or SnO₂, from the density at the nucleus by a straight line that is fitted to the measured shifts of 27 sites. How well it ranks similar crystals hasn't been tested.", "Spin–orbit coupling is left out, which can move the gradients at and beside Sn. In our tests it moved some heavy elements' by next to nothing, and Bi's in Bi₂Se₃ by over half."], "values": {"sites": {"Sn": {"isomer_shift_mm_per_s": 1.87, "quadrupole_splitting_mm_per_s": -0.52, "Vzz_1e21_V_per_m2": 6.21, "asymmetry": 0.07, "Vzz_axis": "along a"}}}, "structure": {"cell": {"a": 7.43, "b": 9.176, "c": 15.868}, "sites": [["Ca", "8f", 0.25, 0.25, 0.25], ["Ca", "8g", 0.2436, 0, 0], ["Zn", "8i", 0, 0, 0.1618], ["Zn", "16m", 0, 0.2433, 0.0801], ["Sn", "8i", 0, 0, 0.3354]], "relaxed_in": "r²SCAN", "starting_structure": "a calculated one from the Alexandria database"}, "ground_state": {"method": "r²SCAN", "program": "dft", "energy_above_hull_meV_per_atom": 39, "magnetic_order": "none"}, "notes_on_the_results": {"notes": ["By Löwdin's projections, Sn's valence shell holds 1.54 s and 3.80 p electrons, of which the p orbital along the axis of Vzz holds 1.25 electrons, and the two across it 1.28 each on average. These counts move charge from anions to cations, so they compare only between sites with like neighbours, and to about 0.03 electron. In our tests an imbalance of under 0.2 electron followed the gradient poorly. In a few test crystals an s electron was worth about +3.6 mm/s of shift, and a p electron −0.4."]}, "run_times": {"this_property": ["r²SCAN single point with electric field gradients (12 atoms, 720 k-points): 16 s on 16 vCPUs (AMD EPYC).", "r²SCAN single point with electric field gradients (12 atoms, 320 k-points): 33 s on 4 vCPUs (AMD EPYC).", "r²SCAN single point (12 atoms, 320 k-points): 46 s on 4 vCPUs (AMD EPYC).", "Together these used 9.5 vCPU-minutes."]}}